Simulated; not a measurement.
{"formula": "CuNbO3", "space_group": "P2_1/c", "property": "point defect", "of": {"defect": "Cr on Nb's site"}, "method": {"name": "r²SCAN supercell at one k-point, searched from several starting structures in PBEsol, corrected for its size, and set against HSE06's band edges", "program": "VASP 6.6.1, with our DFT code for the band edges and the permittivity, and pydefect 0.10.1 for the correction", "known_error": "Twenty-nine levels of Ti to Cu, nearly all in tetrahedral semiconductors, were 0.2 eV from measured ones on average, but both in gaps of over 3.5 eV were 0.8 too high; formation energies were 0.5 eV off for Schottky and Frenkel pairs, nearly all in halides, and a like calculation of neutral oxygen vacancies was 0.8 eV off."}, "notes": ["Only the nearest neighbours are listed, so longer bonds may be left out.", "The remaining notes are on the crystal's structure and ground state.", "A real form can lie above another if it is made at high pressure or temperature. DFT can also misrank two forms, as r²SCAN puts rutile above anatase, and hcp Co above bcc.", "r²SCAN binds monovalent Cu in oxides too weakly against divalent Cu and the metal, by about 0.1 eV for each Cu atom in our test against measurement. So it makes Cu₂O unstable against CuO and Cu, though the real one is stable.", "r²SCAN puts Cu's and Ag's filled d levels too high, so such a compound's gap is typically 0.8 to 1.5 eV too narrow, and can close."], "caution": "Some of these results are doubtful; see the notes after them.", "values": {"stable_charges": null, "transition_levels": null}, "structure": {"cell": {"a": 5.65, "b": 5.115, "c": 7.685, "beta": 95.35}, "sites": [["Cu", "4e", 0.2403, 0.2303, 0.0025], ["Nb", "4e", 0.2584, 0.732, 0.2815], ["O", "4e", 0.0527, 0.0646, 0.8079], ["O", "4e", 0.247, 0.6215, 0.0056], ["O", "4e", 0.437, 0.0549, 0.1917]], "relaxed_in": "r²SCAN", "starting_structure": "a measured one from the Crystallography Open Database"}, "ground_state": {"method": "r²SCAN", "program": "our DFT code", "energy_above_hull_meV_per_atom": 73, "magnetic_order": "none"}, "notes_on_the_results": {"notes": ["Charges from +1 to −3 were calculated, in a supercell of 80 atoms whose images lie 10.2 Å apart. There, at one mean-value k-point, away from Γ, VASP relaxed 29 defect structures with PBEsol, and then, with r²SCAN, the best at each charge that the defect held. A relaxation stops, often at its first step in the second functional, once it is predicted to gain under 4 meV more in the first or 8 meV in the second, and that gain is counted. One that runs out of steps may have up to 50 meV left. The size correction (after Kumagai and Oba) uses a static permittivity of 35 to 54 by axis. Of two sites it is on the one that is lowest at a charge of +1, by 0.00 eV in PBEsol. Its other charges were started only there, and on another site its levels may differ.", "The band edges are HSE06's, by our DFT code, 1.8 eV apart. Aligned by the mean electrostatic potential, HSE06's valence-band top lies 0.89 eV below r²SCAN's, and its conduction-band bottom 0.12 eV above r²SCAN's, whose gap is 0.82 eV with the supercell's settings. Unless it is said below, a deep level stays put while those edges move, so its depth changes by that edge's shift.", "The defect's levels aren't settled, since at a charge of −3 a run didn't finish or didn't settle.", "The study goes on without counting those runs of the defect, so none of the numbers below is settled. That leaves no calculated state at a charge of −3, though one there may be stable. It may lie far lower, so any formation energy below may be far too high, and any charge beyond those that were calculated is a guess. As the Fermi level rises through the gap, the defect's charge goes from +1 to −2. (+1/−2) isn't settled: at a charge of 0, a further hole may well be held like the one before it, but this method can't show by how much. The charge of +1 may not be stable at all, since the state at a charge of −1 may lie lower.", "At a charge of +1, it has 6 O at 1.73 to 2.08 Å, where Nb had 6 O at 1.89 to 2.19 Å. At a charge of −2, with three unpaired electrons and 91% of the atoms' spin on one Cr, it has 6 O at 1.96 to 2.02 Å, where Nb had 6 O at 1.89 to 2.19 Å.", "Formation energy, not settled: −0.23 eV with the Fermi level in mid-gap (0.35 eV at the valence-band top and −2.05 eV at the conduction-band bottom), under the conditions of growth that favour the defect most, with chemical potentials, counted from the elements at 0 K, of −3.96 eV for Cr and −6.26 eV for Nb, in equilibrium with elemental Cu, solid CuO from the Materials Project, solid Nb₂O₅ from the Materials Project and solid CuCrO₂ from the Materials Project. Where the energy is below zero, the defect would form until it had moved the Fermi level. These energies put the crystal 73 meV per atom above its competing phases of other formulas, so it is taken as level with them, which narrows the chemical potentials' range or fixes them.", "Where Cr has a partly filled d or f shell, its levels are less sure, since r²SCAN misplaces such a shell. At a charge of −1 a state with two unpaired electrons lay lowest in PBEsol, but had some of its charge in a band. So the one that was kept, with no unpaired electrons, may be an excited state, and that charge more stable than it seems.", "These further numbers aren't settled. A state at a charge of 0 isn't counted, since some of the charge is in a band. If it is counted, then by r²SCAN's own states, at +1, 0, −1 and −2, (−1/−2) lies 0.93 eV inside the valence band, (+1/−2) lies 0.41 eV above the valence-band top and the metastable (0/−1) lies 0.89 eV above the valence-band top. A carrier in a wide orbital is counted from its band edge there, and moves with it from r²SCAN to HSE06. The energy of so spread a hole depends on the cell. At its one k-point, the perfect crystal's highest filled level lies 0.03 eV below the valence-band top.", "The remaining notes are on the crystal's structure and ground state.", "The crystal's relaxation began in space group Pc with 20 atoms in the primitive cell, and ended within 0.03 Å of the higher symmetry of space group P2_1/c.", "Another structure of this formula, a measured one (COD 1530352) in space group C2/m, lies 41 meV per atom below the crystal."]}, "run_times": {"this_property": ["Our DFT code, r²SCAN single point (20 atoms, 48 k-points): 16 s on 4 vCPUs (Intel Xeon).", "Our DFT code, r²SCAN single point (20 atoms, 168 k-points): 8 s on 16 vCPUs (AMD EPYC).", "Our DFT code, HSE06 single point with band energies (20 atoms, 72 k-points, bands at 4 k-points): 2.9 min on 16 vCPUs (Intel Xeon).", "Our DFT code, r²SCAN single point with band energies (20 atoms, 80 k-points, bands at 4 k-points): 19 s on 4 vCPUs (Intel Xeon).", "Our DFT code, r²SCAN DFPT Γ-point phonons, permittivity and Born charges with their ground state (20 atoms, 96 k-points, further k-points of its own for the field's response): 1.9 min on 16 vCPUs (AMD EPYC).", "pydefect, finite-size charge corrections, 30 runs: 2 to 3 s each on 4 vCPUs, summing to 76 s.", "Its runs, timed or not, include those on the perfect crystal, and any on an element, but not those behind its hull of competing phases."]}}